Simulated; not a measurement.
{"formula": "Ba2ZnGa3Al4", "space_group": "P-4m2", "property": "electric field gradients and quadrupole couplings", "method": {"name": "r²SCAN", "program": "dft", "known_error": "In our tests on 74 crystals, 83 quadrupole couplings of various elements lay typically 10% from the measured ones, and within 25% four times in five, though small ones can be far off."}, "notes": ["The gradients are for atoms at rest. Vzz is the tensor's principal value of largest size. A coupling is the size of eQVzz/h, for the isotope's tabulated quadrupole moment Q (Stone, IAEA, INDC(NDS)-0833, 2021). A site's number counts its element's sites in the structure's order."], "caution": "Some of these results are doubtful; see the notes after them.", "values": {"sites": {"Ba": {"Vzz_1e21_V_per_m2": 3.79, "asymmetry": 0.66, "isotope": "137Ba", "quadrupole_coupling_size_MHz": 21.6, "highest_NQR_line_MHz": 11.6}, "Zn": {"Vzz_1e21_V_per_m2": -5.3, "asymmetry": 0.0, "isotope": "67Zn", "quadrupole_coupling_size_MHz": 15.6, "highest_NQR_line_MHz": 4.69}, "Ga1": {"Vzz_1e21_V_per_m2": -6.45, "asymmetry": 0.0, "isotope": "69Ga", "quadrupole_coupling_size_MHz": 26.7, "highest_NQR_line_MHz": 13.3}, "Ga2": {"Vzz_1e21_V_per_m2": -0.92, "asymmetry": 0.19, "isotope": "69Ga", "quadrupole_coupling_size_MHz": 3.82, "highest_NQR_line_MHz": 1.92}, "Al1": {"Vzz_1e21_V_per_m2": -1.62, "asymmetry": 0.0, "Vzz_axis": "along c", "isotope": "27Al", "quadrupole_coupling_size_MHz": 5.74, "highest_NQR_line_MHz": 1.72}, "Al2": {"Vzz_1e21_V_per_m2": -1.77, "asymmetry": 0.0, "Vzz_axis": "along c", "isotope": "27Al", "quadrupole_coupling_size_MHz": 6.28, "highest_NQR_line_MHz": 1.88}, "Al3": {"Vzz_1e21_V_per_m2": -0.37, "asymmetry": 0.56, "Vzz_axis": "at right angles to c", "isotope": "27Al", "quadrupole_coupling_size_MHz": 1.3, "highest_NQR_line_MHz": 0.369}}}, "structure": {"cell": {"a": 4.505, "c": 11.094}, "sites": [["Ba", "2g", 0, 0.5, 0.2479], ["Zn", "1a", 0, 0, 0], ["Ga", "1b", 0.5, 0.5, 0], ["Ga", "2g", 0, 0.5, 0.6328], ["Al", "1c", 0.5, 0.5, 0.5], ["Al", "1d", 0, 0, 0.5], ["Al", "2g", 0, 0.5, 0.8742]], "relaxed_in": "r²SCAN", "starting_structure": "a calculated one from the Alexandria database"}, "ground_state": {"method": "r²SCAN", "program": "dft", "energy_above_hull_meV_per_atom": 18, "magnetic_order": "none"}, "notes_on_the_results": {"notes": ["At Al3, a coarser mesh of k-points changes the gradient by 6%.", "By Löwdin's projections, Al1's p orbital along the axis of Vzz holds 0.71 electrons, and the two across it 0.61 each on average; Al2's p orbital along the axis of Vzz holds 0.71 electrons, and the two across it 0.61 each on average; Al3's p orbital along the axis of Vzz holds 0.89 electrons, and the two across it 0.70 each on average. These counts move charge from anions to cations, so they compare only between sites with like neighbours, and to about 0.03 electron. In our tests an imbalance of under 0.2 electron followed the gradient poorly.", "At Ba, Zn, Ga1 and Ga2, a coarser mesh of k-points may change the gradient by up to a quarter, or by 0.04 × 10²¹ V/m² where it is small."]}, "run_times": {"this_property": ["r²SCAN single point with electric field gradients (10 atoms, 1,690 k-points): 22 s on 16 vCPUs (AMD EPYC).", "r²SCAN single point with electric field gradients (10 atoms, 784 k-points): 38 s on 4 vCPUs (AMD EPYC).", "r²SCAN single point (10 atoms, 384 k-points): 31 s on 4 vCPUs (AMD EPYC).", "Together these used 10 vCPU-minutes."]}}